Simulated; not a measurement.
{"material": "amorphous SiO₂/largely crystalline HfO₂ with an oxide layer of 50% Pr and 50% W", "family": "dipole layers between amorphous silica and largely crystalline hafnia", "design": {"dopant": "Pr", "codopant": "W", "share": 50}, "added_cations_1e14_per_cm2": {"Pr": 3.63, "W": 3.63}, "method": "Learned potentials made this structure. NEP89 quenched the two films, and PET-MAD relaxed them, and then, with every mass set to 25 u, melted the middle of the stack at 5000 K, held it at 3200 K for 4.5 ps, cooled it to 1400 K in 9 ps and then to 100 K, and relaxed it. r²SCAN in our DFT code at 500 eV (PAW, Γ point, dipole correction) then relaxed it for up to 12 steps, towards 0.12 eV/Å. Atoms tagged 0 stayed where the potentials put them, and those tagged 2 moved as one body. The undoped stacks' and crystalline oxides' values were calculated beforehand in our DFT code, with the same PAW files. A threshold shift is the vacuum step of a blank, which is the same stack with a layer of HfO₂, less this stack's. The learned potential is poor for open 4f shells, so it melted La in place of Pr, and only the DFT relaxation tells the two apart. There Pr is trivalent, with its 4f electrons held in the core, so their levels are left out of the gap.", "check_against_measurements": "This method missed its check: for six elements, differences between mean shifts were 0.32 V off, where 0.25 was allowed and predicting no change gives 0.44. That supports a large change's direction, and not its size. The other quantities are unchecked. No measured shift was compared for Pr. No measured shift was compared for W.", "limits": "There is no silicon channel, gate metal or fixed charge, and the layer was put at the interface by hand. The potentials have no explicit long-range electrostatics. PET-MAD's energies favour large dipoles more than r²SCAN's do, so it probably exaggerates differences between layers. The slab's free faces can set its gap. The melt's height is fixed by an assumed volume for each oxide, which the added thickness mostly repeats.", "note": "This is one small glass. Its step scatters from glass to glass by 0.6 to 1.2 V, depending on the layer, so only the mean of many is a prediction. A state's shares are as our DFT code divides it among the atoms, and another division would give other shares.", "caution": "Some of these results are doubtful; see the notes after them.", "zero_of_the_shifts": "The blank only adds HfO₂ to HfO₂, which should shift nothing, yet its vacuum step lies 0.26 ± 0.05 V from that of the stack with no layer, for an unknown cause. So the zero of these shifts is unsure by about that much, and those from the blank were mostly more negative than the measured ones.", "threshold_shift_of_all_cells_V": {"mean": -0.408, "standard_error": 0.081, "cells": 127, "mean_from_the_stack_with_no_layer": -0.145}, "r2SCAN": {"vacuum_step_hafnia_less_silica_eV": -2.252, "slab_gap_eV": 3.321, "highest_filled_state_shares": {"Si": 0.02, "O": 0.96, "Hf": 0.0, "W": 0.0, "Pr": 0.01}, "lowest_empty_state_shares": {"Si": 0.0, "O": 0.4, "Hf": 0.06, "W": 0.52, "Pr": 0.02}, "threshold_shift_V": 0.16, "largest_force_left_eV_per_angstrom": 0.072, "dopants": {"Pr": {"effective_coordination_number": 5.14, "oxygen_bond_angstrom": 2.394, "share_of_its_oxygens_on_Si": 0.26, "share_of_its_oxygens_on_Hf": 0.61}, "W": {"effective_coordination_number": 4.59, "oxygen_bond_angstrom": 1.834, "share_of_its_oxygens_on_Si": 0.15, "share_of_its_oxygens_on_Hf": 0.6}}, "Si_O_Si_bridges": 43, "oxygens_on_one_Si": 10, "O_O_bonds": 0}, "structure_from_the_learned_potentials": {"cell_angstrom": [10.5, 10.5, 30.0], "elements": "Si O Si Si Si O O O O Si O O Si O O O O O Si O O Si O O Si Si O Si O Si O O O O Si O O Si O Si O O O Si Si O Si Si Si O Si O O O Si O O O O O O O O Si O O O O O Si O O O Hf Hf Hf Hf Hf Hf O Hf O Hf O O O O O Hf Hf O O O O Hf O O O Hf O O O O O Hf O O O O Hf Hf Hf Hf O O O O O O O O Hf O Hf O O O Hf O O O O Hf O O O O Hf O Hf O O Hf O W O Pr O O Pr O O Pr O O W O O O O O O O O O O W Pr W O", "tags": "11110110001110111110001100100110001001000111100100111100011001000011011112122121111121212221122221111212121121221211221111211221112211222222122211111111111111111111111111", "positions_angstrom": [[8.917, 9.993, 10.862], [7.122, 4.297, 13.893], [5.175, 7.589, 13.421], [2.638, 7.874, 9.313], [8.864, 7.868, 6.312], [0.248, 3.145, 12.322], [2.106, 7.542, 10.814], [5.533, 2.681, 6.649], [7.373, 4.471, 6.009], [2.384, 2.802, 8.864], [0.37, 0.676, 14.301], [9.198, 3.807, 10.223], [4.638, 5.071, 11.713], [10.433, 10.126, 8.54], [3.23, 9.386, 9.305], [10.064, 10.07, 11.999], [9.015, 8.515, 10.156], [3.228, 1.607, 9.618], [7.898, 7.612, 9.378], [9.747, 3.645, 5.36], [7.304, 3.575, 8.453], [9.928, 2.061, 5.74], [5.387, 6.252, 12.518], [7.484, 10.015, 11.607], [4.35, 5.27, 8.769], [6.373, 3.944, 7.159], [3.044, 5.274, 11.792], [0.784, 9.171, 7.528], [3.167, 4.187, 8.65], [0.317, 6.921, 14.465], [1.37, 6.648, 13.256], [6.188, 0.344, 5.63], [8.029, 0.079, 7.476], [1.421, 7.861, 8.213], [1.752, 6.248, 11.74], [2.064, 2.247, 7.401], [4.922, 0.519, 7.983], [5.921, 3.299, 13.659], [10.311, 8.581, 6.391], [8.949, 4.845, 6.142], [3.718, 6.763, 8.848], [10.309, 8.474, 14.206], [3.778, 7.632, 14.215], [8.49, 4.577, 9.018], [4.093, 0.264, 9.343], [1.906, 10.106, 6.844], [2.13, 1.106, 6.268], [0.181, 3.831, 10.89], [5.07, 1.144, 6.483], [5.334, 5.141, 7.5], [6.106, 9.366, 11.082], [5.363, 8.814, 12.398], [5.187, 0.045, 10.501], [7.965, 6.009, 9.613], [7.746, 10.481, 5.87], [3.649, 1.097, 5.684], [9.071, 6.394, 5.636], [5.127, 5.017, 10.172], [6.455, 1.711, 13.437], [9.815, 1.931, 7.369], [0.899, 1.515, 5.269], [8.572, 2.28, 15.197], [9.45, 4.824, 7.699], [9.256, 0.728, 8.308], [8.181, 7.773, 7.796], [7.981, 8.925, 5.43], [0.584, 5.418, 10.995], [4.98, 3.65, 12.405], [8.751, 1.072, 5.153], [10.111, 9.973, 13.617], [6.475, 8.217, 9.953], [1.103, 3.086, 9.774], [10.433, 2.67, 19.752], [7.058, 9.178, 24.418], [3.975, 7.87, 19.542], [8.808, 6.594, 23.319], [5.306, 1.343, 23.317], [1.699, 6.069, 17.66], [5.306, 6.592, 23.32], [2.357, 3.97, 17.507], [3.721, 4.889, 20.748], [2.986, 7.897, 17.535], [10.441, 0.731, 20.506], [6.194, 7.575, 14.718], [1.805, 10.473, 24.788], [8.226, 5.235, 17.76], [0.061, 5.186, 22.84], [2.058, 3.75, 20.47], [0.058, 9.181, 24.419], [1.806, 6.593, 23.324], [0.054, 10.435, 22.835], [2.376, 8.805, 20.588], [1.786, 1.071, 21.25], [3.555, 10.43, 22.833], [0.057, 3.929, 24.421], [7.058, 2.456, 23.029], [1.805, 2.779, 24.844], [4.979, 6.572, 21.014], [6.896, 10.17, 20.736], [4.837, 3.229, 17.576], [8.573, 1.012, 21.179], [8.808, 8.03, 24.846], [9.895, 9.434, 19.969], [5.306, 10.471, 24.79], [5.603, 2.359, 19.184], [0.058, 7.711, 23.029], [8.723, 4.313, 20.26], [3.607, 1.857, 19.489], [8.805, 10.472, 24.794], [3.564, 0.156, 20.71], [8.808, 1.343, 23.318], [3.557, 9.179, 24.417], [0.464, 7.902, 20.619], [1.807, 8.033, 24.847], [5.442, 4.032, 20.252], [6.458, 0.446, 18.914], [7.059, 10.429, 22.833], [3.556, 7.705, 23.032], [5.398, 1.21, 21.159], [9.302, 6.677, 21.106], [5.124, 3.042, 15.048], [1.827, 2.459, 18.714], [0.056, 2.463, 23.026], [6.621, 9.257, 17.707], [1.623, 6.242, 21.233], [7.058, 7.706, 23.03], [8.804, 5.221, 24.79], [4.394, 7.243, 16.077], [0.945, 0.595, 18.615], [7.375, 8.618, 19.556], [5.307, 2.779, 24.843], [3.553, 5.178, 22.837], [0.216, 4.645, 20.78], [0.258, 5.048, 18.806], [7.054, 5.18, 22.835], [3.556, 2.456, 23.03], [5.305, 5.22, 24.793], [3.556, 3.927, 24.42], [8.808, 2.78, 24.846], [1.804, 1.345, 23.315], [10.165, 3.046, 17.185], [5.307, 8.03, 24.844], [7.057, 3.927, 24.418], [1.807, 5.222, 24.8], [3.914, 4.02, 16.167], [8.181, 8.563, 16.844], [7.67, 5.869, 15.399], [4.674, 9.482, 16.232], [5.511, 7.58, 18.013], [10.322, 9.142, 17.352], [8.842, 0.815, 9.877], [5.073, 9.186, 20.8], [0.428, 2.987, 14.502], [2.998, 5.753, 16.082], [1.726, 9.637, 16.08], [3.149, 10.082, 17.008], [0.652, 7.509, 18.73], [2.982, 1.342, 16.985], [5.299, 5.38, 16.031], [2.692, 3.442, 14.973], [6.756, 0.439, 16.248], [3.255, 5.975, 19.129], [7.595, 2.716, 18.449], [9.734, 5.73, 14.389], [8.489, 10.166, 14.112], [3.812, 9.888, 18.764], [9.055, 3.751, 18.417], [7.231, 6.177, 20.017], [7.498, 1.004, 14.764], [0.676, 6.96, 16.08]]}, "structure_after_r2SCAN": {"cell_angstrom": [10.5, 10.5, 30.0], "elements": "Si O Si Si Si O O O O Si O O Si O O O O O Si O O Si O O Si Si O Si O Si O O O O Si O O Si O Si O O O Si Si O Si Si Si O Si O O O Si O O O O O O O O Si O O O O O Si O O O Hf Hf Hf Hf Hf Hf O Hf O Hf O O O O O Hf Hf O O O O Hf O O O Hf O O O O O Hf O O O O Hf Hf Hf Hf O O O O O O O O Hf O Hf O O O Hf O O O O Hf O O O O Hf O Hf O O Hf O W O Pr O O Pr O O Pr O O W O O O O O O O O O O W Pr W O", "tags": "11110110001110111110001100100110001001000111100100111100011001000011011112122121111121212221122221111212121121221211221111211221112211222222122211111111111111111111111111", "positions_angstrom": [[8.94, 9.972, 10.837], [7.204, 4.163, 13.858], [5.252, 7.529, 13.353], [2.641, 7.876, 9.31], [8.864, 7.868, 6.312], [0.226, 3.09, 12.284], [2.134, 7.516, 10.816], [5.533, 2.681, 6.649], [7.373, 4.471, 6.009], [2.384, 2.802, 8.864], [0.368, 0.551, 14.298], [9.2, 3.82, 10.217], [4.725, 5.025, 11.665], [10.433, 10.126, 8.54], [3.232, 9.388, 9.315], [10.104, 10.008, 11.962], [9.026, 8.492, 10.143], [3.234, 1.611, 9.622], [7.899, 7.605, 9.368], [9.747, 3.645, 5.36], [7.304, 3.575, 8.453], [9.928, 2.061, 5.74], [5.502, 6.194, 12.465], [7.509, 10.001, 11.586], [4.35, 5.27, 8.769], [6.373, 3.944, 7.159], [3.136, 5.245, 11.755], [0.784, 9.171, 7.528], [3.167, 4.187, 8.65], [0.368, 6.811, 14.411], [1.457, 6.545, 13.247], [6.188, 0.344, 5.63], [8.029, 0.079, 7.476], [1.421, 7.861, 8.213], [1.824, 6.193, 11.714], [2.064, 2.247, 7.401], [4.922, 0.519, 7.983], [5.994, 3.193, 13.576], [10.311, 8.581, 6.391], [8.949, 4.845, 6.142], [3.718, 6.763, 8.848], [10.348, 8.353, 14.13], [3.846, 7.533, 14.132], [8.486, 4.58, 9.013], [4.098, 0.269, 9.346], [1.906, 10.106, 6.844], [2.13, 1.106, 6.268], [0.183, 3.804, 10.87], [5.07, 1.144, 6.483], [5.334, 5.141, 7.5], [6.127, 9.37, 11.051], [5.405, 8.776, 12.361], [5.197, 0.055, 10.503], [7.955, 6.006, 9.611], [7.746, 10.481, 5.87], [3.649, 1.097, 5.684], [9.071, 6.394, 5.636], [5.189, 4.997, 10.124], [6.505, 1.607, 13.346], [9.815, 1.931, 7.369], [0.899, 1.515, 5.269], [8.634, 2.1, 15.115], [9.45, 4.824, 7.699], [9.256, 0.728, 8.308], [8.181, 7.773, 7.796], [7.981, 8.925, 5.43], [0.65, 5.369, 10.983], [5.073, 3.594, 12.326], [8.751, 1.072, 5.153], [10.132, 9.86, 13.573], [6.48, 8.232, 9.915], [1.089, 3.052, 9.754], [10.481, 2.563, 19.595], [7.11, 9.076, 24.28], [4.036, 7.777, 19.44], [8.86, 6.492, 23.181], [5.357, 1.241, 23.178], [1.754, 5.961, 17.571], [5.358, 6.49, 23.182], [2.455, 3.874, 17.452], [3.78, 4.78, 20.609], [3.033, 7.815, 17.447], [10.488, 0.634, 20.349], [6.262, 7.507, 14.655], [1.856, 10.371, 24.649], [8.248, 5.145, 17.632], [0.113, 5.084, 22.702], [2.108, 3.652, 20.345], [0.109, 9.079, 24.281], [1.858, 6.491, 23.185], [0.105, 10.333, 22.697], [2.416, 8.703, 20.476], [1.826, 0.979, 21.103], [3.606, 10.328, 22.694], [0.109, 3.827, 24.283], [7.11, 2.354, 22.891], [1.856, 2.677, 24.706], [5.047, 6.462, 20.905], [6.959, 10.047, 20.606], [4.913, 3.1, 17.448], [8.628, 0.906, 21.046], [8.86, 7.928, 24.708], [9.936, 9.332, 19.823], [5.358, 10.369, 24.651], [5.679, 2.249, 19.05], [0.11, 7.609, 22.89], [8.773, 4.199, 20.119], [3.678, 1.759, 19.374], [8.856, 10.37, 24.655], [3.613, 0.062, 20.582], [8.86, 1.241, 23.18], [3.609, 9.077, 24.279], [0.502, 7.81, 20.502], [1.858, 7.931, 24.709], [5.508, 3.944, 20.093], [6.537, 0.329, 18.803], [7.11, 10.327, 22.695], [3.608, 7.603, 22.893], [5.458, 1.11, 21.032], [9.326, 6.579, 20.992], [5.135, 2.921, 14.929], [1.905, 2.34, 18.586], [0.108, 2.361, 22.888], [6.687, 9.132, 17.591], [1.66, 6.144, 21.103], [7.109, 7.604, 22.892], [8.855, 5.119, 24.652], [4.436, 7.128, 15.983], [0.989, 0.476, 18.463], [7.413, 8.474, 19.467], [5.358, 2.677, 24.705], [3.605, 5.076, 22.699], [0.263, 4.537, 20.648], [0.292, 4.956, 18.693], [7.106, 5.078, 22.697], [3.608, 2.354, 22.891], [5.356, 5.118, 24.655], [3.607, 3.825, 24.282], [8.86, 2.678, 24.708], [1.856, 1.243, 23.177], [10.244, 3.016, 17.032], [5.359, 7.928, 24.705], [7.109, 3.825, 24.28], [1.858, 5.12, 24.662], [3.972, 3.912, 16.053], [8.253, 8.448, 16.755], [7.714, 5.795, 15.296], [4.735, 9.372, 16.118], [5.563, 7.46, 17.908], [10.415, 9.004, 17.23], [8.86, 0.815, 9.881], [5.12, 9.09, 20.689], [0.443, 2.851, 14.444], [3.042, 5.653, 15.996], [1.814, 9.516, 15.94], [3.214, 9.968, 16.893], [0.709, 7.396, 18.632], [3.037, 1.231, 16.881], [5.353, 5.271, 15.917], [2.686, 3.371, 14.92], [6.783, 0.327, 16.177], [3.308, 5.89, 19.031], [7.675, 2.598, 18.284], [9.801, 5.608, 14.36], [8.506, 10.007, 14.058], [3.856, 9.792, 18.657], [9.112, 3.665, 18.278], [7.256, 6.055, 19.886], [7.52, 0.865, 14.676], [0.728, 6.886, 16.022]]}, "notes_on_the_results": {"known_limit": "Where our DFT code holds a lanthanide's 4f shell in the core, it uses pslibrary's PAW files with an added f projector. That projector was set by agreement with VASP, so a repeat in VASP isn't wholly independent. "}, "run_times": ["melt and quench of 2 cells with the learned potential PET-MAD, 64 runs (170 atoms): 2,576 to 5,684 s each on 4 vCPUs (AMD EPYC, Intel Xeon).", "r²SCAN relaxation in our DFT code, 128 runs (170 atoms): 158 to 1,750 s each on 16 vCPUs (AMD EPYC, Intel Xeon).", "HSE06 single point in our DFT code, 4 runs (170 atoms): 580 to 999 s each on 16 vCPUs (AMD EPYC, Intel Xeon)."]}